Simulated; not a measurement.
{"formula": "URu2Al10", "space_group": "Cmcm", "property": "orbital make-up of the electronic states", "method": {"name": "r²SCAN, with Löwdin's projections of the states", "program": "our DFT code", "known_error": "In our tests on 61 crystals, our DFT code and VASP agreed within 0.05 eV on a centre and 1 point on a share nine times in ten, but another choice of orbitals often changes a share by 10 to 60% of itself, and typically moves a centre by 0.1 eV, or by 0.3 for an early metal's d and 0.7 for a metal's p."}, "notes": ["Our DFT code projects the states on free atoms' orbitals, made orthogonal by Löwdin's method, and our own script averages over energy, so counts and shares are approximate.", "A shell's centre is the mean energy of the middle 80% of its filled states, over all its element's atoms, and its marks are the means around their 10% and 90% points. Its count includes its share of the bonds, so a formally empty shell has one too.", "Energies are from the Fermi level, and states are counted down to −12 eV, or −17 for U 6d and Al 3p. A shell may have gaps between its marks, so its centre is a mean and needn't be a level. Weight in a distant band can pull a mark far out, and the centre too.", "In reality the 5f states of U are much changed by spin–orbit coupling and by correlation, which are left out, so their figures are only a rough guide.", "Densities of states are of both spins, and are converged to about 5%, except beside narrow peaks and in dips. Those at the Fermi level are averaged over about 0.1 eV, so beside a steep edge they take in its tail.", "The rest of the states lies in shells that aren't named, such as most elements' outer s, or in no orbital, as between the atoms. Most metals' empty p shells aren't projected on, so their neighbours' counts and shares take in part of that weight.", "The d shell of U is wide enough to take in part of the neighbours' states, so its weight in the filled states and at the Fermi level can be too high.", "The remaining notes are on the crystal's structure and ground state.", "A partly filled 5f shell has several states in r²SCAN, and a calculation can end in one that is up to 0.1 eV per atom above the lowest, with another gap and another ranking of the magnetic orders. In our tests, r²SCAN's volumes for metals with moments on uranium ran from 4% too small to 7% too large.", "DFT can miss strong correlation in the 5f bands of uranium, so the real states at the Fermi level may be quite different.", "r²SCAN can give a metal moments that are too large, or that the real one lacks, and can choose the wrong order."], "caution": "The crystal's structure or ground state is in some doubt; see the notes after the results.", "structure": {"cell": {"a": 8.999, "b": 10.261, "c": 9.069}, "sites": [["U", "4c", 0, 0.1209, 0.25], ["Ru", "8d", 0.25, 0.25, 0], ["Al", "8e", 0.2251, 0, 0], ["Al", "8f", 0, 0.1583, 0.6005], ["Al", "8f", 0, 0.3769, 0.0513], ["Al", "8g", 0.1503, 0.6304, 0.25], ["Al", "8g", 0.2273, 0.3651, 0.25]], "relaxed_in": "r²SCAN", "starting_structure": "a calculated one from the Materials Project"}, "values": {"filled_shells": {"U 6d": {"electrons_per_atom": 2.9, "centre_eV": -2.94, "lower_mark_eV": -6.8, "upper_mark_eV": -0.7}, "U 5f": {"electrons_per_atom": 3.0, "centre_eV": -0.47, "lower_mark_eV": -1.8, "upper_mark_eV": -0.1}, "Ru 4d": {"electrons_per_atom": 7.7, "centre_eV": -2.74, "lower_mark_eV": -5.1, "upper_mark_eV": -1.0}, "Al 3p": {"electrons_per_atom": 2.1, "centre_eV": -3.94, "lower_mark_eV": -8.1, "upper_mark_eV": -0.9}}, "states_at_the_fermi_level_per_eV_per_atom": 0.36, "mean_states_per_eV_per_atom_in_ranges_from_the_fermi_level": {"−1.5 to 0 eV": 0.57, "−0.3 to 0 eV": 0.59, "0 to 0.3 eV": 0.25, "0 to 1.5 eV": 0.43}, "shares_at_the_fermi_level_percent": {"U 5f": 34, "Al 3p": 33, "Ru 4d": 13, "U 6d": 7, "the rest": 13}, "states_at_the_fermi_level_per_eV_per_atom_of_its_element": {"U 6d": 0.32, "U 5f": 1.58, "Ru 4d": 0.31, "Al 3p": 0.16}}, "ground_state": {"method": "r²SCAN", "program": "our DFT code", "energy_above_hull_meV_per_atom": 0, "magnetic_order": "antiferromagnetic"}, "notes_on_the_results": {"notes": ["Within 1.5 eV of the Fermi level the density of states, per eV and atom and averaged over about 0.1 eV, is highest (0.82) at −0.30 eV. Within 1.5 eV of the Fermi level it is lowest (0.19) at +0.35 eV.", "The remaining notes are on the crystal's structure and ground state.", "The ground state's moments on uranium are the spins alone, without the orbital moments that spin–orbit coupling brings. The real moments on uranium, and their order, may be quite different, and in many such metals they vanish."]}, "run_times": {"this_property": ["Our DFT code, r²SCAN single point with density of states (52 atoms, 4×4×4 k-mesh, 448-point k-mesh for the density of states, spin-polarised): 9.4 min on 16 vCPUs (AMD EPYC)."]}}